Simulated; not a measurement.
{"formula": "Dy3TmS6", "space_group": "R-3", "property": "band gap", "method": {"name": "HSE06, without phonons or spin–orbit coupling", "program": "our DFT code", "known_error": "In our tests on six semiconductors with 4f electrons in the core, HSE06's gap was narrower than the measured one, mostly an edge of absorption, by 0.35 eV on average and by up to 0.6."}, "notes": ["HSE06's band edges were sought on its k-mesh, at points where the ground state's bands lie at or near their edges, and where its own levels pointed to a narrower gap. So a place that symmetry doesn't fix is usually taken from those bands, and is only rough.", "Real 4f levels can lie within the gap, and absorb light below it.", "Coordinates of k are in the reciprocal axes of the conventional cell.", "The remaining notes are on the crystal's structure and ground state.", "Dy and Tm are calculated as trivalent, with their 4f electrons held in the core, so those moments and levels are left out. Their PAW files are pslibrary's, regenerated with an added f projector that was set by agreement with VASP.", "Tm's empty 4f level may really lie below the conduction band, and narrow the gap."], "values": {"band_gap_eV": 3.62, "gap_type": "indirect, but nearly direct", "valence_top_at": "Γ", "conduction_bottom_at": "near k = (0.39, −0.22, 0.11)", "least_direct_gap_eV": 3.64, "least_direct_gap_at": "Γ"}, "structure": {"cell": {"a": 11.344, "c": 13.467}, "sites": [["Dy", "18f", 0.0501, 0.2705, 0.2021], ["Tm", "3a", 0, 0, 0], ["Tm", "3b", 0, 0, 0.5], ["S", "18f", 0.0193, 0.2105, 0.3973], ["S", "18f", 0.0312, 0.1932, 0.8765]], "relaxed_in": "r²SCAN+rVV10", "starting_structure": "a calculated one from the Alexandria database"}, "ground_state": {"method": "r²SCAN+rVV10", "program": "our DFT code", "energy_above_hull_meV_per_atom": 43, "band_gap_eV": 3.01, "magnetic_order_without_4f_moments": "none"}, "notes_on_the_results": {"notes": ["At their nearest, the two edges' k-points lie 0.22 Å⁻¹ apart."]}, "run_times": {"this_property": ["Our DFT code, HSE06 single point with band energies (20 atoms, 3×3×3 k-mesh, bands at 4 k-points): 3.6 min on 16 vCPUs (AMD EPYC)."]}}